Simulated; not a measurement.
{"formula": "Nb4SnGeC2", "space_group": "P-6m2", "property": "Bader charges", "method": {"name": "r²SCAN, with Bader's analysis of the density", "program": "our DFT code", "known_error": "In our tests on over 100 crystals, our DFT code's and VASP's mean charges of an element differed by 0.01 e in the median, and by about 0.3 e at most, in perchlorates, where our DFT code's match a calculation with all the electrons."}, "notes": ["Sites are numbered by element in the order of the structure's list, and are given only where an element's atoms differ by 0.05 e or more.", "A Bader charge is not an oxidation state: in a salt it's usually smaller, and in an alloy it also counts how the atoms share the space.", "Our own script averages the atoms' charges, and gives any maximum of the density on a bond between two like atoms of a non-metal or metalloid to those atoms.", "Electrons between the atoms, as in an electride, count as an atom's unless the density has a maximum there.", "The values leave out spin–orbit coupling.", "The remaining notes are on the crystal's structure and ground state.", "r²SCAN puts grey tin, the reference for Sn, about 0.1 eV per atom too far below white tin, the metal (against the real difference in Mehl et al., arXiv:2010.07168). So a metal's formation energy can be about 0.1 eV too high for each Sn atom, as our fit to measured intermetallics also finds, with a wide scatter. That changes its energy above the hull only where elemental Sn is a competing phase."], "values": {"mean_charges_e": {"Nb": 1.33, "Sn": -0.67, "Ge": -0.92, "C": -1.87}, "charges_of_unlike_sites_e": {"Nb1": 1.39, "Nb2": 1.28}, "mean_basin_volumes_Å3": {"Nb": 13.4, "Sn": 24.1, "Ge": 19.9, "C": 11.6}}, "structure": {"cell": {"a": 3.258, "c": 13.157}, "sites": [["Nb", "2g", 0, 0, 0.3507], ["Nb", "2h", "1/3", "2/3", 0.1752], ["Sn", "1a", 0, 0, 0], ["Ge", "1d", "1/3", "2/3", 0.5], ["C", "2i", "2/3", "1/3", 0.2621]], "relaxed_in": "r²SCAN", "starting_structure": "a calculated one from the Open Quantum Materials Database"}, "ground_state": {"method": "r²SCAN", "program": "our DFT code", "energy_above_hull_meV_per_atom": 39, "magnetic_order": "none"}, "run_times": {"this_property": ["Our DFT code, r²SCAN single point with Bader charges (8 atoms, 900 k-points): 29 s on 4 vCPUs (AMD EPYC)."]}}